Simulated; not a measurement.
{"formula": "C7H11LaN10O6", "space_group": "I2_12_12_1", "property": "electric field gradients and quadrupole couplings", "method": {"name": "r²SCAN+rVV10", "program": "dft", "known_error": "In our tests on 74 crystals, 83 quadrupole couplings of various elements lay typically 10% from the measured ones, and within 25% four times in five, though small ones can be far off."}, "notes": ["The gradients are for atoms at rest. Vzz is the tensor's principal value of largest size. A coupling is the size of eQVzz/h, for the isotope's tabulated quadrupole moment Q (Stone, IAEA, INDC(NDS)-0833, 2021). A site's number counts its element's sites in the structure's order.", "Our tests had no ²H, and no ¹⁴N in a molecule. Where water or a CH₃, NH₃ or NH₄ group turns, a measured coupling is an average, and can be far smaller.", "The remaining notes are on the crystal's structure and ground state.", "The gap in r²SCAN+rVV10 is typically 20 to 30% too narrow, by our tests."], "caution": "Some of these results are doubtful; see the notes after them.", "values": {"sites": {"La": {"Vzz_1e21_V_per_m2": -11.9, "asymmetry": 0.97, "isotope": "139La", "quadrupole_coupling_size_MHz": 59.3, "highest_NQR_line_MHz": 11.4}, "C1": {"Vzz_1e21_V_per_m2": 3.69, "asymmetry": 0.24}, "C2": {"Vzz_1e21_V_per_m2": -1.41, "asymmetry": 0.65}, "C3": {"Vzz_1e21_V_per_m2": -1.39, "asymmetry": 0.94}, "C4": {"Vzz_1e21_V_per_m2": 2.35, "asymmetry": 0.46}, "C5": {"Vzz_1e21_V_per_m2": 3.13, "asymmetry": 0.02}, "C6": {"Vzz_1e21_V_per_m2": 4.16, "asymmetry": 0.65}, "O1": {"Vzz_1e21_V_per_m2": -14.2, "asymmetry": 0.84, "isotope": "17O", "quadrupole_coupling_size_MHz": 8.82, "highest_NQR_line_MHz": 2.39}, "O2": {"Vzz_1e21_V_per_m2": -13.9, "asymmetry": 0.76, "isotope": "17O", "quadrupole_coupling_size_MHz": 8.6, "highest_NQR_line_MHz": 2.36}, "O3": {"Vzz_1e21_V_per_m2": -12.4, "asymmetry": 0.67, "isotope": "17O", "quadrupole_coupling_size_MHz": 7.68, "highest_NQR_line_MHz": 2.15}, "O4": {"Vzz_1e21_V_per_m2": -13.1, "asymmetry": 0.79, "isotope": "17O", "quadrupole_coupling_size_MHz": 8.11, "highest_NQR_line_MHz": 2.22}, "N1": {"Vzz_1e21_V_per_m2": -8.34, "asymmetry": 0.58, "Vzz_axis": "at 54° to its shortest bond (to N)", "isotope": "14N", "quadrupole_coupling_size_MHz": 4.12, "highest_NQR_line_MHz": 3.69}, "N2": {"Vzz_1e21_V_per_m2": -8.02, "asymmetry": 0.37, "Vzz_axis": "at 65° to its shortest bond (to N)", "isotope": "14N", "quadrupole_coupling_size_MHz": 3.97, "highest_NQR_line_MHz": 3.34}, "N3": {"Vzz_1e21_V_per_m2": -7.43, "asymmetry": 0.55, "Vzz_axis": "at 41° to its shortest bond (to C)", "isotope": "14N", "quadrupole_coupling_size_MHz": 3.67, "highest_NQR_line_MHz": 3.25}, "N4": {"Vzz_1e21_V_per_m2": -8.06, "asymmetry": 0.19, "Vzz_axis": "at 56° to its shortest bond (to C)", "isotope": "14N", "quadrupole_coupling_size_MHz": 3.98, "highest_NQR_line_MHz": 3.18}, "N5": {"Vzz_1e21_V_per_m2": -9.18, "asymmetry": 0.47, "Vzz_axis": "at 52° to its shortest bond (to N)", "isotope": "14N", "quadrupole_coupling_size_MHz": 4.54, "highest_NQR_line_MHz": 3.94}, "H1": {"Vzz_1e21_V_per_m2": 2.86, "asymmetry": 0.05, "isotope": "2H", "quadrupole_coupling_size_MHz": 0.198, "highest_NQR_line_MHz": 0.151}, "H2": {"Vzz_1e21_V_per_m2": 3.55, "asymmetry": 0.13, "isotope": "2H", "quadrupole_coupling_size_MHz": 0.245, "highest_NQR_line_MHz": 0.192}, "H3": {"Vzz_1e21_V_per_m2": 2.65, "asymmetry": 0.06, "isotope": "2H", "quadrupole_coupling_size_MHz": 0.183, "highest_NQR_line_MHz": 0.14}, "H4": {"Vzz_1e21_V_per_m2": 4.12, "asymmetry": 0.11, "isotope": "2H", "quadrupole_coupling_size_MHz": 0.285, "highest_NQR_line_MHz": 0.221}, "H5": {"Vzz_1e21_V_per_m2": 3.27, "asymmetry": 0.14, "isotope": "2H", "quadrupole_coupling_size_MHz": 0.226, "highest_NQR_line_MHz": 0.177}, "H6": {"Vzz_1e21_V_per_m2": 3.16, "asymmetry": 0.15, "isotope": "2H", "quadrupole_coupling_size_MHz": 0.219, "highest_NQR_line_MHz": 0.172}}}, "structure": {"cell": {"a": 8.958, "b": 12.958, "c": 12.53}, "sites": [["La", "4c", 0, 0.25, 0.2146], ["C", "4a", 0.1553, 0, 0.25], ["C", "4a", 0.3205, 0, 0.25], ["C", "4b", 0.25, 0.2274, 0], ["C", "4b", 0.25, 0.3393, 0], ["C", "4b", 0.25, 0.5444, 0], ["C", "8d", 0.1632, 0.4889, 0.0713], ["O", "4b", 0.25, 0.843, 0], ["O", "4c", 0, 0.25, 0.4173], ["O", "8d", 0.0899, 0.0832, 0.2715], ["O", "8d", 0.2339, 0.2798, 0.7238], ["N", "8d", 0.0447, 0.45, 0.7406], ["N", "8d", 0.0952, 0.0837, 0.7341], ["N", "8d", 0.1628, 0.1691, 0.0613], ["N", "8d", 0.1633, 0.3856, 0.0725], ["N", "8d", 0.1977, 0.0719, 0.0365], ["H", "4b", 0.25, 0.6279, 0], ["H", "8d", 0.0797, 0.2212, 0.4614], ["H", "8d", 0.0914, 0.473, 0.3712], ["H", "8d", 0.2427, 0.1107, 0.5605], ["H", "8d", 0.1702, 0.2179, 0.7258], ["H", "8d", 0.171, 0.3418, 0.7313]], "relaxed_in": "r²SCAN+rVV10", "starting_structure": "a measured one from the Crystallography Open Database"}, "ground_state": {"method": "r²SCAN+rVV10", "program": "dft", "energy_above_hull_meV_per_atom": 209, "magnetic_order": "none"}, "notes_on_the_results": {"notes": ["By Löwdin's projections, N1's p orbital along the axis of Vzz holds 1.45 electrons, and the two across it 1.08 each on average; N4's p orbital along the axis of Vzz holds 1.56 electrons, and the two across it 1.17 each on average; N5's p orbital along the axis of Vzz holds 1.48 electrons, and the two across it 1.06 each on average. These counts move charge from anions to cations, so they compare only between sites with like neighbours, and to about 0.03 electron. In our tests such counts followed large changes of a gradient, but not always those of about 10%.", "Where the asymmetry is near 1, Vzz's sign and axis say little."]}, "run_times": {"this_property": ["r²SCAN+rVV10 single point with electric field gradients (70 atoms, 48 k-points): 39 s on 16 vCPUs (AMD EPYC).", "r²SCAN+rVV10 single point (70 atoms, 48 k-points): 58 s on 16 vCPUs (AMD EPYC).", "Together these used 26 vCPU-minutes."]}}